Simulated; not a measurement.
{"formula": "AgCu2NbSe4", "space_group": "P-42m", "property": "point defect", "of": {"defect": "Nb on Cu's site"}, "method": {"name": "r²SCAN+rVV10 supercell at one k-point, searched from several starting structures in PBEsol, corrected for its size, and set against HSE06's band edges", "program": "VASP 6.6.1, with our DFT code for the band edges and the permittivity, and pydefect 0.10.1 for the correction"}, "notes": ["Charges from +4 to −2 were calculated, in a supercell of 48 atoms whose images lie 10.0 Å apart. There, at one mean-value k-point, away from Γ, VASP relaxed 26 defect structures with PBEsol, and then, with r²SCAN+rVV10, the best at each charge that the defect held. A relaxation stops, often at its first step in the second functional, once it is predicted to gain under 4 meV more in the first or 8 meV in the second, and that gain is counted. One that runs out of steps may have up to 50 meV left. The size correction (after Kumagai and Oba) uses a static permittivity of 6.4 to 7.2 by axis.", "The remaining notes are on the crystal's structure and ground state.", "r²SCAN+rVV10 puts Cu's and Ag's filled d levels too high, so such a compound's gap is typically 0.6 to 1.1 eV too narrow, and can close."], "caution": "Some of these results are doubtful; see the notes after them.", "values": {"host_band_gap_eV": 2.02, "stable_charges": [2, 1, 0, -1], "transition_levels": [{"charges": "+2/+1", "above_valence_band_eV": 0.02, "below_conduction_band_eV": 2.0}, {"charges": "+1/0", "above_valence_band_eV": 0.9, "below_conduction_band_eV": 1.12}, {"charges": "0/-1", "above_valence_band_eV": 1.74, "below_conduction_band_eV": 0.28}], "formation_energy_with_fermi_level_at_valence_band_top_eV": {"+2": 2.19, "+1": 2.21, "0": 3.11, "-1": 4.84}, "formation_energy_with_fermi_level_in_mid_gap_eV": 3.11, "growth_for_these_energies": {"favours_the_defect": "most", "chemical_potentials_from_elements_at_0_K_eV": {"Nb": -2.52, "Cu": -0.36}, "in_equilibrium_with": ["solid Ag₂Se from the Materials Project", "solid NbSe₂ from the Materials Project", "solid Cu₃NbSe₄ from the Materials Project"]}, "opposite_growth": {"chemical_potentials_from_elements_at_0_K_eV": {"Nb": -2.9, "Cu": -0.44}, "in_equilibrium_with": ["solid Ag₂Se from the Materials Project", "solid NbSe₃ from the Materials Project", "solid Cu₃NbSe₄ from the Materials Project"], "adds_to_formation_energy_eV": 0.3}, "unpaired_electrons": {"+2": 0, "+1": 1, "0": null, "-1": 1}, "capture_of_a_carrier": {"charge_before": 1, "captures": "electron", "zero_phonon_line_eV": 1.12, "relaxation_energy_eV": 0.03, "mean_phonon_energy_meV": null, "huang_rhys_factor": null, "classical_barrier_to_nonradiative_capture_eV": null, "emission_peak_if_radiative_eV": 1.09, "emission_width_at_300_K_eV": 0.1}}, "structure": {"cell": {"a": 5.649, "c": 6.034}, "sites": [["Ag", "1a", 0, 0, 0], ["Cu", "2f", 0.5, 0, 0.5], ["Nb", "1c", 0, 0, 0.5], ["Se", "4n", 0.2566, 0.2566, 0.274]], "relaxed_in": "r²SCAN+rVV10", "starting_structure": "a calculated one, made by putting other elements into a structure from the Materials Project or the Crystallography Open Database and relaxing it with the learned potential PET-OMat"}, "ground_state": {"method": "r²SCAN+rVV10", "program": "our DFT code", "energy_above_hull_meV_per_atom": 0, "magnetic_order": "none"}, "notes_on_the_results": {"notes": ["Aligned by the mean electrostatic potential, HSE06's valence-band top lies 0.42 eV below r²SCAN+rVV10's, and its conduction-band bottom 0.21 eV above r²SCAN+rVV10's, whose gap is 1.40 eV with the supercell's settings. Unless it is said below, a deep level stays put while those edges move, so its depth changes by that edge's shift.", "At a charge of +2, it has 4 Se at 2.52 Å and 2 Nb at 2.90 Å, where Cu had 4 Se at 2.42 Å and 2 Nb at 2.82 Å. At a charge of +1, with one unpaired electron and 83% of the atoms' spin on three Nb, it has 4 Se at 2.52 Å and 2 Nb at 2.91 Å, where Cu had 4 Se at 2.42 Å and 2 Nb at 2.82 Å. At a charge of 0, it has 4 Se at 2.52 Å and 2 Nb at 2.93 Å, where Cu had 4 Se at 2.42 Å and 2 Nb at 2.82 Å. At a charge of −1, with one unpaired electron and 62% of the atoms' spin on one Nb, it has 4 Se at 2.53 Å and 2 Nb at 2.94 Å, where Cu had 4 Se at 2.42 Å and 2 Nb at 2.82 Å.", "At a charge of +1 the defect can capture an electron from the conduction-band bottom, which frees 1.12 eV. The atoms then move, by 2.5 amu^½ Å in mass-weighted distance, and give 0.03 eV to phonons, so the emission peaks at 1.09 eV. They relax too little within the cell for the phonons' energy to be told from noise, but by a classical estimate the band is 0.10 eV wide at half its height at 300 K. As it came, that energy is 20 meV, for a Huang–Rhys factor of 1.7, which is only for information. The two states' parabolas cross 8.6 eV up, which is the classical barrier to capture without light. Any error in HSE06's gap passes into these energies. This isn't the light of a transition within Nb's own d or f shells, which wasn't calculated. With so little relaxation the barrier can't be told from noise either. In our tests in GaN, this method's emission peaks were 0.15 to 0.9 eV too low.", "Where Nb has a partly filled d or f shell, its levels are less sure, since r²SCAN misplaces such a shell. The spin isn't settled, since with two unpaired electrons the charge of 0 lies only about 0.07 eV higher than with none. That near the valence-band top, and at so high a charge, (+2/+1) may not lie in the gap at all, given the error of the correction for the cell's size.", "These numbers aren't settled, and are only for information. With the Fermi level at the valence-band top, the formation energy came out at 7.34 eV at a charge of −2.", "The level (+2/+1) lies inside r²SCAN's own valence band, and would leave the gap if it moved with that edge to HSE06's. Each charge's spin was chosen at a k-point that splits degenerate levels, and in PBEsol unless another came close there, so a higher one may be the true one. Only the nearest neighbours are listed, so longer bonds may be left out."], "on_the_method": {"known_error": "This sort of defect wasn't checked systematically, but donors' levels deeper than 0.1 eV were 0.4 eV from measured ones on average, and anion vacancies' 0.6 eV; formation energies were 0.5 eV off for Schottky and Frenkel pairs, nearly all in halides, and a like calculation of neutral oxygen vacancies was 0.8 eV off."}}, "run_times": {"this_property": ["Our DFT code, r²SCAN single point, 2 runs (8 atoms): 7 s (48 k-points) and 19 s (192 k-points) on 4 vCPUs (AMD EPYC).", "Our DFT code, r²SCAN single point with band energies, 2 runs (8 atoms, 48 k-points): 14 s (bands at 20 k-points) and 38 s (bands at 41 k-points) on 4 vCPUs.", "Our DFT code, HSE06 single point with band energies (8 atoms, 5×5×5 k-mesh, bands at 7 k-points): 2.3 min on 16 vCPUs (Intel Xeon).", "Our DFT code, r²SCAN single point with band energies (8 atoms, 5×5×5 k-mesh, bands at 4 k-points): 8 s on 4 vCPUs (AMD EPYC).", "Our DFT code, r²SCAN DFPT Γ-point phonons, permittivity and Born charges with their ground state (8 atoms, 5×5×5 k-mesh, further k-points of its own for the field's response): 36 s on 16 vCPUs (Intel Xeon).", "pydefect, finite-size charge corrections, 25 runs: 2 to 3 s each on 4 vCPUs (AMD EPYC), summing to 52 s.", "Its runs, timed or not, include those on the perfect crystal, and any on an element, but not those behind its hull of competing phases."]}}